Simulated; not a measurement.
{"formula": "LaSc(BO3)2", "space_group": "R-3", "property": "band gap", "method": {"name": "HSE06, without phonons or spin–orbit coupling, but for the values that name the coupling", "program": "dft"}, "notes": ["Coordinates of k are in the reciprocal axes of the conventional cell."], "values": {"band_gap_eV": 6.66, "gap_type": "direct", "valence_top_at": "zone-boundary point k = (0, 0.5, 1)", "conduction_bottom_at": "zone-boundary point k = (0, 0.5, 1)", "least_direct_gap_eV": 6.66, "band_gap_with_spin_orbit_eV": 6.65}, "structure": {"cell": {"a": 4.978, "c": 16.524}, "sites": [["La", "3a", 0, 0, 0], ["Sc", "3b", 0, 0, 0.5], ["B", "6c", 0, 0, 0.2413], ["O", "18f", 0.0379, 0.4145, 0.9101]], "relaxed_in": "r²SCAN", "starting_structure": "a calculated one, made by putting other elements into a structure from the Materials Project or the Crystallography Open Database and relaxing it with the learned potential PET-OMat"}, "ground_state": {"method": "r²SCAN", "program": "dft", "energy_above_hull_meV_per_atom": 16, "band_gap_eV": 5.24, "magnetic_order": "none"}, "notes_on_the_results": {"notes": ["The gap with spin–orbit coupling is HSE06's, less the 0.01 eV that the coupling takes from the gap in r²SCAN on this structure."], "on_the_method": {"known_error": "In our tests on 19 crystals other than halides to which it gave over 6 eV, HSE06 missed the measured gap, mostly an edge of absorption, by 0.65 eV on average, and was usually too narrow."}}, "run_times": {"this_property": ["HSE06 single point with band energies (10 atoms, 50 k-points, bands at 2 k-points): 11 s on 16 vCPUs (AMD EPYC).", "r²SCAN+SOC single point with band energies (10 atoms, 81 k-points, with a search for the band edges over many further k-points): 10 s on 16 vCPUs (AMD EPYC).", "Together these used 5.6 vCPU-minutes.", "Of these, the runs added for a study of the band edges with spin–orbit coupling (methods run: r²SCAN+SOC) used 2.7 vCPU-minutes.", "A calculation may also rest on runs that weren't added for it."]}}